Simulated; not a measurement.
{"formula": "La2Ru2Ge2B", "space_group": "C2/m", "property": "electric field gradients and quadrupole couplings", "method": {"name": "r²SCAN", "program": "dft", "known_error": "In our tests on 74 crystals, 83 quadrupole couplings of various elements lay typically 10% from the measured ones, and within 25% four times in five, though small ones can be far off."}, "notes": ["The gradients are for atoms at rest. Vzz is the tensor's principal value of largest size. A coupling is the size of eQVzz/h, for the isotope's tabulated quadrupole moment Q (Stone, IAEA, INDC(NDS)-0833, 2021)."], "caution": "Some of these results are doubtful; see the notes after them.", "structure": {"cell": {"a": 11.506, "b": 4.337, "c": 7.377, "beta": 130.08}, "sites": [["La", "4i", 0.4409, 0, 0.1814], ["Ru", "4i", 0.2025, 0, 0.3121], ["Ge", "4i", 0.1754, 0, 0.6178], ["B", "2a", 0, 0, 0]], "relaxed_in": "r²SCAN", "starting_structure": "a calculated one from the Alexandria database"}, "values": {"sites": {"La": {"Vzz_1e21_V_per_m2": 2.99, "asymmetry": 0.66, "isotope": "139La", "quadrupole_coupling_size_MHz": 14.9, "highest_NQR_line_MHz": 3.04}, "Ru": {"Vzz_1e21_V_per_m2": 2.44, "asymmetry": 0.52, "isotope": "101Ru", "quadrupole_coupling_size_MHz": 27.1, "highest_NQR_line_MHz": 7.76}, "Ge": {"Vzz_1e21_V_per_m2": 10.1, "asymmetry": 0.84, "isotope": "73Ge", "quadrupole_coupling_size_MHz": 47.8, "highest_NQR_line_MHz": 7.49}, "B": {"Vzz_1e21_V_per_m2": -1.88, "asymmetry": 0.23, "Vzz_axis": "towards a neighbouring Ru", "isotope": "11B", "quadrupole_coupling_size_MHz": 1.84, "highest_NQR_line_MHz": 0.93}}}, "ground_state": {"method": "r²SCAN", "program": "dft", "energy_above_hull_meV_per_atom": 0, "magnetic_order": "none"}, "notes_on_the_results": {"notes": ["By Löwdin's projections, B's p orbital along the axis of Vzz holds 0.88 electrons, and the two across it 0.75 each on average. These counts move charge from anions to cations, so they compare only between sites with like neighbours, and to about 0.03 electron. In our tests an imbalance of under 0.2 electron followed the gradient poorly.", "At La, Ru and Ge, a coarser mesh of k-points may change the gradient by up to a quarter, or by 0.04 × 10²¹ V/m² where it is small.", "Where the asymmetry is near 1, Vzz's sign and axis say little."]}, "run_times": {"this_property": ["r²SCAN single point with electric field gradients, 2 runs (7 atoms): 19 s (1,536 k-points) and 37 s (2,880 k-points) on 16 vCPUs (AMD EPYC).", "r²SCAN single point (7 atoms, 672 k-points): 13 s on 16 vCPUs (AMD EPYC).", "Together these used 18 vCPU-minutes."]}}